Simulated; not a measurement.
{"formula": "SbSe2", "space_group": "Cm", "property": "refractive index and optical absorption", "method": {"name": "r²SCAN+rVV10 by independent particles, moved to HSE06's gap, without excitons, local fields, phonons or spin–orbit coupling", "program": "dft", "known_error": "In our tests on 54 crystals with direct gaps over 1.2 eV, it missed the refractive index measured below the gap by 3% on average, while Abbe numbers were about a quarter too high, and absorption near the edge was often only half the measured."}, "notes": ["If p, d or f levels of Sb form a band edge, spin–orbit coupling mixes them, which can brighten a weak or forbidden transition, though not one that parity forbids, and can shrink the spread between polarisations.", "Coordinates of k are in the reciprocal axes of the conventional cell.", "The remaining notes are on the crystal's structure and ground state.", "Without spin–orbit coupling, a narrow gap in r²SCAN+rVV10 of a compound of Sb, Te, Hg or Tl can be too wide as well as too narrow."], "values": {"refractive_index_at_long_wavelengths": 3.79, "electronic_permittivity": 14.4, "refractive_index_at_589_nm": 4.65, "refractive_index_at_589_nm_by_polarisation": {"at 17° from a": 4.23, "along b": 4.62, "at 29° from c": 5.09}, "birefringence_at_long_wavelengths": 0.509, "birefringence_at_589_nm": 0.861, "abbe_number": null, "onset_of_direct_absorption_at_1_per_μm_eV": 1.3, "onset_above_band_gap_eV": 0.41, "onset_of_direct_absorption_at_10_per_μm_eV": 1.63, "direct_absorption_at_589_nm_per_μm": 31, "efficiency_of_an_ideal_solar_cell_0.5_μm_thick_by_direct_absorption_percent": 22.7}, "structure": {"cell": {"a": 10.598, "b": 4.176, "c": 7.743, "beta": 102.33}, "sites": [["Sb", "2a", 0, 0, 0], ["Sb", "2a", 0.2221, 0, 0.6346], ["Se", "2a", 0.2415, 0, 0.9942], ["Se", "2a", 0.474, 0, 0.729], ["Se", "2a", 0.5344, 0, 0.2668], ["Se", "2a", 0.7574, 0, 0.3988]], "relaxed_in": "r²SCAN+rVV10", "starting_structure": "a calculated one from the Alexandria database"}, "ground_state": {"method": "r²SCAN+rVV10", "program": "dft", "energy_above_hull_meV_per_atom": 87, "magnetic_order": "none"}, "notes_on_the_results": {"notes": ["Every transition is moved up by 0.29 eV, which makes the least direct gap 0.89 eV, as in HSE06. That is also its band gap.", "The transition across r²SCAN+rVV10's least direct gap, at the zone-boundary point k = (1, 0, −0.5), is weak: its Kane energy 2|p|²/m is 0.67 eV, as a mean over polarisations. The first transition at that point whose mean Kane energy is 1 eV or more lies 0.87 eV higher.", "Direct absorption that is under 1 per μm, but can still matter in a thick piece, begins at the least direct gap of 0.89 eV.", "Some polarisation reaches 1 per μm at 1.02 eV, and at 1.57 eV all of them do, a spread of 0.55 eV. The first polarisation lies at 5° from c and the last perpendicular to the bc plane, 84° apart. In between, the strongest absorption falls back to 1.4 per μm, at 1.32 eV.", "Up to 8 eV, the mean ε₂, smoothed by 0.1 eV, has a peak of 18 at 3.4 eV.", "Light of 589 nm lies above the direct gap, so the index there is the real part of a complex one, which we haven't tested and which can change fast with the wavelength. The mean index doesn't rise from 656 nm to 486, where it is 4.85 and 4.10, so it has no Abbe number.", "Sunlight (AM1.5G) offers 52.1 mA/cm² above the band gap of 0.89 eV, of which a film 500 nm thick on a mirror, with no reflection at its front, absorbs 41.3. With only the radiative loss of a perfect absorber with that gap, a film's efficiency would be 22.7%.", "The onsets share the error of HSE06's gap. In our tests on 27 semiconductors to which it gave under 1 eV, HSE06 missed the measured gap by 0.2 eV on average.", "The remaining notes are on the crystal's structure and ground state.", "The crystal lies 87 meV per atom above another structure of this formula, one built by analogy with a form of BiSe₂, in space group C2/m, whose strongest bonds, judged by their lengths, form layers."]}, "run_times": {"this_property": ["HSE06 single point with band energies (6 atoms, 108 k-points, bands at 7 k-points): 27 s on 16 vCPUs (AMD EPYC).", "r²SCAN+rVV10 single point with independent-particle optics (6 atoms, 200 k-points, 100-point k-mesh for the optics, 78 bands, k·p interpolation between the k-points): 58 s on 4 vCPUs (AMD EPYC).", "r²SCAN+rVV10 single point with independent-particle optics (6 atoms, 200 k-points, 1 k-point for the optics, 10 empty bands): 44 s on 4 vCPUs (AMD EPYC).", "Together these used 14 vCPU-minutes."]}}